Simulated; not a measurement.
{"formula": "HgCr2S4", "space_group": "Fd-3m", "property": "relaxed structure and ground state", "method": {"name": "LDA", "program": "dft", "in_general": "The crystal is relaxed with density functional theory in a plane-wave PAW code, using LDA, the local density approximation, with spin. DFT starts from a learned potential's guess (PET-MAD or PET-OMat) where that lies near the starting structure, and from the starting structure too where the guess goes far. A few collinear magnetic orders are tried wherever a moment survives, and the relaxation keeps the starting symmetry unless such an order lowers it. All this is at 0 K, for perfectly ordered crystals, without zero-point energy, spin–orbit coupling, a Hubbard U or long-range dispersion forces.", "caveats": ["Its PAW files were made for PBE, and in tests two programs' LDA formation energies typically differed by 0.01 eV per atom, and by 0.02 in oxides."]}, "values": {"volume_Å3_per_atom": 18.01, "density_g_per_cm3": 5.7, "formation_energy_eV_per_atom": -0.546, "band_gap_eV": 0.21, "least_direct_gap_eV": 0.41, "magnetic_order": "antiferromagnetic", "net_spin_moment_μB_per_formula_unit": 0.0, "largest_atomic_spin_moment_μB": 2.46}, "structure": {"origin_choice": 2, "cell": {"a": 10.029}, "sites": [["Hg", "8a", 0.125, 0.125, 0.125], ["Cr", "16d", 0.5, 0.5, 0.5], ["S", "32e", 0.2665, 0.2665, 0.2665]], "relaxed_in": "LDA", "starting_structure": "a calculated one from the Materials Project", "before_relaxation": {"space_group": "Fd-3m", "origin_choice": 2, "cell": {"a": 10.3}, "sites": [["Hg", "8a", 0.125, 0.125, 0.125], ["Cr", "16d", 0.5, 0.5, 0.5], ["S", "32e", 0.2659, 0.2659, 0.2659]]}}, "notes_on_the_results": {"notes": ["Relaxed HgCr₂S₄: space group Fd-3m, 14 atoms in the primitive cell, 18.01 Å³ per atom, 5.70 g/cm³", "Neighbours: Hg has 4 S at 2.46 Å [HgS₄ tetrahedron]. Cr has 6 S at 2.35 Å [CrS₆ octahedron, angles 82 to 98°]. S has 3 Cr at 2.35 Å and 1 Hg at 2.46 Å. The shortest Cr–Cr distance is 3.55 Å.", "Formation energy: −0.546 eV per atom, from solid Hg (space group R-3m), bcc Cr (space group Im-3m) and orthorhombic S₈ (space group Fddd).", "Magnetism: antiferromagnetic, with no net moment. Spins are opposed in 1/3 of the Cr–Cr pairs at 3.55 Å. The spins form (100) layers 2.5 Å apart, two up and two down. The moments within atomic spheres, whose radii are about 0.4 of each atom's shortest bond and so grow with it, are Cr ±2.46; S ±0.05 and 0.00 μB.", "This is the lowest state found from six collinear starts. On the structure relaxed from parallel spins, rougher runs with fewer k-points give the states these energies in meV per Cr, by the share of Cr–Cr pairs that are opposed: this order (1/3 at 3.55 Å and 2/3 at 6.15 Å), −8.6; parallel, 0; 2/3 at 3.55 Å and 1/3 at 6.15 Å, +19.6; half at 3.55 Å and half at 6.15 Å, +28. With each relaxed and with the full k-points, this state lies 12.4 meV per Cr below parallel spins. The list leaves out further states, from +38 up.", "This order strains the crystal by up to 0.6% and shifts atoms by up to 0.02 Å, which is averaged out in the structure above.", "Band gap (LDA): 0.21 eV, indirect. The least direct gap is 0.41 eV. That is in the zone of the magnetic cell, which is twice as large as the crystal's primitive cell and folds its bands."]}, "run_times": {"this_calculation": ["LDA single point, 11 runs: from 7 s (14 atoms, 5×5×5 k-mesh, light settings) to 35 s (28 atoms, 64 k-points, spin-polarised, light settings) on 4 vCPUs (Intel Xeon), summing to 3.2 min.", "LDA single point (28 atoms, 216 k-points, spin-polarised): 18 s on 16 vCPUs (AMD EPYC).", "LDA relaxation, 2 runs (spin-polarised, 5 steps): 6 s (14 atoms, 6×6×6 k-mesh) and 11 s (28 atoms, 36 k-points) on 16 vCPUs (AMD EPYC).", "LDA single point with band energies, 2 runs (28 atoms, 216 k-points, spin-polarised): 23 s (bands at 12 k-points) and 2.3 min (bands at 46 k-points) on 16 vCPUs.", "Together these used 65 vCPU-minutes."]}}